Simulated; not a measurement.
{"formula": "CaSc4O6", "space_group": "Cmcm", "property": "electric field gradients and quadrupole couplings", "method": {"name": "r²SCAN", "program": "dft", "known_error": "In our tests on 74 crystals, 83 quadrupole couplings of various elements lay typically 10% from the measured ones, and within 25% four times in five, though small ones can be far off."}, "notes": ["The gradients are for atoms at rest. Vzz is the tensor's principal value of largest size. A coupling is the size of eQVzz/h, for the isotope's tabulated quadrupole moment Q (Stone, IAEA, INDC(NDS)-0833, 2021). A site's number counts its element's sites in the structure's order."], "caution": "Some of these results are doubtful; see the notes after them.", "structure": {"cell": {"a": 3.111, "b": 10.363, "c": 15.836}, "sites": [["Ca", "4c", 0, 0.1535, 0.25], ["Sc", "8f", 0, 0.0996, 0.6347], ["Sc", "8f", 0, 0.3634, 0.5438], ["O", "4a", 0, 0, 0], ["O", "4c", 0, 0.8162, 0.25], ["O", "8f", 0, 0.273, 0.0854], ["O", "8f", 0, 0.4627, 0.6586]], "relaxed_in": "r²SCAN", "starting_structure": "a calculated one from the Alexandria database"}, "values": {"sites": {"Ca": {"Vzz_1e21_V_per_m2": 3.57, "asymmetry": 0.27, "isotope": "43Ca", "quadrupole_coupling_size_MHz": 3.52, "highest_NQR_line_MHz": 0.75}, "Sc1": {"Vzz_1e21_V_per_m2": 1.15, "asymmetry": 0.49, "Vzz_axis": "at 32° to its shortest bond (to O)", "isotope": "45Sc", "quadrupole_coupling_size_MHz": 6.09, "highest_NQR_line_MHz": 1.27}, "Sc2": {"Vzz_1e21_V_per_m2": -1.5, "asymmetry": 0.15, "Vzz_axis": "towards a neighbouring O", "isotope": "45Sc", "quadrupole_coupling_size_MHz": 7.98, "highest_NQR_line_MHz": 1.71}, "O1": {"Vzz_1e21_V_per_m2": 1.04, "asymmetry": 0.01, "isotope": "17O", "quadrupole_coupling_size_MHz": 0.645, "highest_NQR_line_MHz": 0.193}, "O2": {"Vzz_1e21_V_per_m2": -1.05, "asymmetry": 0.3, "isotope": "17O", "quadrupole_coupling_size_MHz": 0.649, "highest_NQR_line_MHz": 0.191}, "O3": {"Vzz_1e21_V_per_m2": -0.22, "asymmetry": 0.78, "isotope": "17O", "quadrupole_coupling_size_MHz": 0.136, "highest_NQR_line_MHz": 0.037}, "O4": {"Vzz_1e21_V_per_m2": -1.38, "asymmetry": 0.3, "isotope": "17O", "quadrupole_coupling_size_MHz": 0.853, "highest_NQR_line_MHz": 0.252}}}, "ground_state": {"method": "r²SCAN", "program": "dft", "energy_above_hull_meV_per_atom": 50, "magnetic_order": "none"}, "notes_on_the_results": {"notes": ["At Ca, O1, O2, O3 and O4, a coarser mesh of k-points may change the gradient by up to a quarter, or by 0.04 × 10²¹ V/m² where it is small."]}, "run_times": {"this_property": ["r²SCAN single point with electric field gradients, 2 runs (22 atoms): 14 s (384 k-points) and 22 s (720 k-points) on 16 vCPUs (AMD EPYC)."]}}